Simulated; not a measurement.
{"formula": "SrLaNi4Si2", "space_group": "P-6m2", "property": "relaxed structure and formation energy", "method": {"name": "r²SCAN", "program": "dft", "known_error": "On alloys and other crystals with few anions or none in our tests, it missed measured formation enthalpies by 0.05 eV per atom and volumes by 1.5% on average. Its competing phases and elements may have used any of our builds. Put on one zero, their energies agreed within 0.13 meV per atom in nine of ten, but about one magnetic run in fifty ended in another state."}, "notes": ["A learned potential took the relaxation's first steps, and DFT finished it. No distortion of lower symmetry was looked for, except any that an order of spins or orbitals brings, so the crystal may be unstable against one.", "The hull is built from a list of measured and predicted phases of these elements, in the same method. Most of those were relaxed by a learned potential and then loosely by DFT, which in a few left the potential's cell as it was.", "In our tests the cohesive energies of 22 transition metals missed by 0.4 eV per atom on average, and a compound carries its elements' errors in proportion.", "The states at the Fermi level are averaged over about 0.1 eV.", "A label such as Ni1 counts that element's sites, in the structure's order.", "Our list of phases has no other structure of this formula, so none was compared."], "values": {"formation_energy_eV_per_atom": -0.569, "energy_above_hull_meV_per_atom": 15, "cohesive_energy_eV_per_atom": 4.78, "band_gap_eV": 0.0, "states_at_fermi_level_per_eV_per_atom": 0.59, "unenhanced_sommerfeld_coefficient_mJ_per_K2_per_mol_of_atoms": 1.38, "density_g_per_cm3": 6.01, "volume_Å3_per_atom": 17.88, "magnetic_order": "none", "dimensions_of_bonding": 3, "is_polar": false, "nearest_neighbours_Å": {"Ni–Si": 2.35, "La–Ni": 2.88, "Sr–Ni": 3.02}, "neighbours": {"Sr": "8 Ni (2 at 3.02 and 6 at 3.23 Å) and 6 Si at 3.49 Å", "La": "8 Ni (2 at 2.88 and 6 at 3.13 Å), 6 Si at 3.42 Å and 6 La at 4.01 Å", "Ni1": "3 Si at 2.35 Å, 3 Ni at 2.44 Å, 1 Sr at 3.02 Å and 3 La at 3.13 Å", "Ni2": "3 Si at 2.35 Å, 3 Ni at 2.44 Å, 1 La at 2.88 Å and 3 Sr at 3.23 Å", "Si": "6 Ni at 2.35 Å, 3 La at 3.42 Å and 3 Sr at 3.49 Å"}, "lowest_mixture_of_other_formulas": [{"formula": "LaNi2Si", "space_group": "R-3m", "share_of_atoms": 0.5, "formation_energy_eV_per_atom": -0.661}, {"formula": "SrNi2Si", "space_group": "Pmmn", "share_of_atoms": 0.5, "formation_energy_eV_per_atom": -0.507, "structure_is_from": "OQMD"}], "energy_above_that_mixture_meV_per_atom": 15}, "structure": {"cell": {"a": 4.013, "c": 10.254}, "sites": [["Sr", "1a", 0, 0, 0], ["La", "1d", "1/3", "2/3", 0.5], ["Ni", "2g", 0, 0, 0.2947], ["Ni", "2h", "1/3", "2/3", 0.2191], ["Si", "2i", "2/3", "1/3", 0.2549]], "relaxed_in": "r²SCAN", "before_relaxation": {"source": "a calculated one from the Open Quantum Materials Database", "space_group": "P-6m2", "cell": {"a": 4.026, "c": 10.084}, "sites": [["Sr", "1a", 0, 0, 0], ["La", "1d", "1/3", "2/3", 0.5], ["Ni", "2g", 0, 0, 0.297], ["Ni", "2h", "1/3", "2/3", 0.2146], ["Si", "2i", "2/3", "1/3", 0.2548]]}}, "notes_on_the_results": {"notes": ["The formation energy is relative to fcc Sr (ferromagnetic in r²SCAN, unlike the real metal; the moments lower that metal by about 8 meV per Sr atom), double hcp La, ferromagnetic fcc Ni and diamond Si.", "No lower state came from starting with parallel or opposed spins."]}, "run_times": {"relaxation_and_ground_state": ["The learned potential PET-OMat, first guess at the structure, which DFT may not use (8 atoms): 9 s on 4 vCPUs (AMD EPYC).", "r²SCAN single point, 11 runs: from 10 s (8 atoms, 324 k-points, light settings) to 29 s (16 atoms, 162 k-points, spin-polarised, light settings) on 4 vCPUs (AMD EPYC), summing to 3.5 min.", "r²SCAN single point (16 atoms, 200 k-points, spin-polarised, light settings): 19 s on 16 vCPUs (AMD EPYC).", "r²SCAN relaxation (8 atoms, 324 k-points, 4 steps): 28 s on 4 vCPUs (AMD EPYC).", "r²SCAN single point with band energies (8 atoms, 400 k-points, bands at 138 k-points): 38 s on 4 vCPUs (AMD EPYC).", "Together these used 24 vCPU-minutes."]}}